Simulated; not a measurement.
{"material": "RhGa on diamond(111)", "family": "contacts to diamond", "design": {"semiconductor": "diamond", "face": "(111)", "contact": "RhGa", "termination": null}, "name": "RhGa on diamond(111)", "semiconductor": "diamond", "semiconductor_face": "(111)", "contact": "RhGa", "contact_structure": "relaxed from COD 1540930", "contact_space_group": "Pm-3m", "spin": "none, so any magnetic order is left out", "terminating_element": null, "segregated_element": null, "method": "Periodic cells of alternating semiconductor and contact, each with two interfaces and its own orientation of the contact, which takes the strain. The learned potential PET-MAD chose each cell's endings and arrangement. Our DFT code then relaxed all but the semiconductor's middle in r²SCAN (PAW, 480 eV). A barrier joins r²SCAN's Fermi level to the bulk's HSE06 band edges through the electrostatic potential in that middle, with spin–orbit coupling in the valence edge. It and the interface energy are means of the cell's two interfaces. The interface energy is against the bulk semiconductor and the strained contact, whose strain energy is the learned potential's, at the chemical potentials given, which are in the middle of any range that is left free, and against the pure element for any added atoms. That with no reservoir has each cell at the potentials that favour it least, of those that the two crystals allow. A relaxation has settled once its forces are under 0.12 eV/Å and the next step promises under 0.03 eV, or once they are under 0.35 eV/Å and two steps have gained under 0.03 eV.", "check_against_measurements": {"summary": "This method failed its comparison with measurements on such contacts. Against published hole barriers of 38 contacts on bare or terminated diamond, it was 0.62 eV off (root mean square), and 0.31 eV too high on average. The difference between two contacts or terminations was 0.66 eV off, which ties with the 0.67 eV of predicting none. Compounds and interface energies are unchecked. That comparison came before terminated faces were made to keep their order, and a rerun of most of those cases was no better. The calculated gap is 5.30 eV, against a measured 5.47 (as quoted by Baumann and Nemanich, Journal of Applied Physics 83, 2072, 1998). So these values are this method's, and aren't known to be a real contact's.", "properties": {}}, "notes": ["every interface is clean and at 0 K; the search lets the outer 3 to 4 Å of each crystal mix, which for a reactive metal can take up most or all of the contact, as that may be only 11 Å thick", "the search is short and can miss the lowest arrangement, and the barriers have no image lowering or band bending", "the k-mesh is shifted to leave out the zone's centre, so states at a band's very edge aren't sampled; a negative barrier means that the Fermi level lies in the band, and its size is rough", "VASP supplied the band edges' small steps from the k-mesh to the true extrema, and the spin–orbit shift"], "electron_barrier_eV": 4.06, "hole_barrier_eV": 1.24, "hse06_band_gap_eV": 5.3, "interface_energy_J_per_m2": 3.67, "interface_energy_with_no_reservoir_J_per_m2": 4.16, "values_are": "means over the cells", "cells_without_a_result": 0, "barrier_standard_error_eV": 0.1, "barrier_standard_error_is": "from these cells' scatter", "chemical_potentials_against_the_elements_eV": {"C": 0.0, "Rh": -0.73, "Ga": -0.73}, "cells": [{"contact_face": "(100)", "contact_strains_percent": [2.7, -1.2], "area_angstrom2": 27.4, "formula": "C100Ga15Rh12", "electron_barrier_eV": 3.96, "hole_barrier_eV": 1.34, "interface_energy_J_per_m2": 3.54, "k_mesh": [6, 4, 1], "largest_force_eV_per_angstrom": 0.346, "relaxation_settled": true, "thickest_mixed_layer_angstrom": 0.0, "contact_atoms": 27, "contact_atoms_over_3.6_angstrom_from_the_semiconductors": 19, "structure_from_the_learned_potential": {"lattice_angstrom": [[0.0, 4.361, 0.0], [-6.294, -2.18, 0.0], [0.016, -1.421, 35.083]], "species": ["Ga", "Ga", "Ga", "Rh", "Rh", "Rh", "Ga", "Ga", "Ga", "C", "C", "C", "C", "C", "C", "C", "C", "C", "C", "C", "C", "C", "C", "C", "C", "C", "C", "C", "C", "C", "C", "C", "C", "C", "C", "C", "C", "C", "C", "C", "C", "C", "C", "C", "C", "C", "C", "C", "C", "C", "C", "C", "C", "C", "C", "C", "C", "C", "C", "C", "C", "C", "C", "C", "C", "C", "C", "C", "C", "C", "C", "C", "C", "C", "C", "C", "C", "C", "C", "C", "C", "C", "C", "C", "C", "C", "C", "C", "C", "C", "C", "C", "C", "C", "C", "C", "C", "C", "C", "C", "C", "C", "C", "C", "C", "C", "C", "C", "C", "Ga", "Ga", "Ga", "Rh", "Rh", "Rh", "Ga", "Ga", "Ga", "Rh", "Rh", "Rh", "Ga", "Ga", "Ga", "Rh", "Rh", "Rh"], "cartesian_positions_angstrom": [[-5.477, -0.022, -15.558], [-3.362, 2.158, -15.558], [-1.272, -0.021, -15.533], [-3.372, -0.024, -14.104], [-5.469, 2.156, -14.098], [-1.272, 2.156, -13.974], [-5.422, -0.009, -12.573], [-3.413, 2.171, -12.578], [-1.27, -0.013, -12.356], [-5.055, 0.003, -10.564], [-3.758, 2.182, -10.569], [-0.038, -0.007, -10.505], [-2.488, -0.009, -10.505], [-1.254, 2.168, -10.4], [-3.767, 0.72, -10.097], [-5.048, -1.464, -10.104], [-2.504, 2.901, -10.052], [-0.011, 2.907, -10.053], [-1.262, 0.729, -10.0], [-3.775, 0.724, -8.489], [-5.027, -1.461, -8.491], [-2.513, 2.902, -8.457], [-6.287, 0.72, -8.46], [-1.261, 0.716, -8.428], [-5.031, 1.448, -7.972], [-3.771, -0.727, -7.976], [-2.52, 1.45, -7.958], [-6.29, -0.735, -7.959], [-1.252, 3.617, -7.951], [-5.025, 1.449, -6.422], [-3.774, -0.73, -6.423], [-2.516, 1.451, -6.413], [-6.283, -0.734, -6.412], [-1.252, 3.627, -6.411], [-3.775, 2.178, -5.901], [-2.515, -0.007, -5.902], [-1.25, 2.174, -5.901], [-6.282, -2.188, -5.907], [-5.026, -0.001, -5.906], [-3.78, 2.181, -4.36], [-2.513, -0.002, -4.361], [-1.262, 2.18, -4.36], [-5.033, -0.002, -4.364], [-6.29, 2.177, -4.365], [-5.035, -1.454, -3.846], [-2.523, 2.906, -3.85], [-3.772, 0.725, -3.854], [0.001, 2.902, -3.849], [-1.255, 0.726, -3.849], [-5.036, -1.454, -2.313], [-2.518, 2.907, -2.313], [-3.777, 0.727, -2.313], [0.0, 2.907, -2.313], [-1.259, 0.727, -2.313], [-3.777, -0.727, -1.799], [-1.259, 3.634, -1.799], [-2.518, 1.454, -1.799], [-5.036, 1.454, -1.799], [0.0, 1.454, -1.799], [-3.777, -0.727, -0.257], [-1.259, 3.634, -0.257], [-2.518, 1.454, -0.257], [-5.036, 1.454, -0.257], [0.0, 1.454, -0.257], [-2.518, 0.0, 0.257], [0.0, 4.361, 0.257], [-1.259, 2.18, 0.257], [-3.777, 2.18, 0.257], [-5.036, 0.0, 0.257], [-2.518, 0.0, 1.799], [0.0, 4.361, 1.799], [-1.259, 2.18, 1.799], [-3.777, 2.18, 1.799], [-5.036, 0.0, 1.799], [-1.259, 0.727, 2.313], [-5.036, -1.454, 2.313], [0.0, 2.907, 2.313], [-2.518, 2.907, 2.313], [-3.777, 0.727, 2.313], [-1.254, 0.735, 3.85], [-5.03, -1.454, 3.853], [0.005, 2.908, 3.851], [-2.519, 2.916, 3.848], [-3.777, 0.732, 3.854], [-1.256, 3.64, 4.353], [-6.284, -0.724, 4.363], [-2.519, 1.463, 4.362], [-3.776, -0.724, 4.37], [-5.035, 1.454, 4.372], [-1.263, 3.639, 5.896], [-2.527, 1.452, 5.907], [-6.293, -0.72, 5.906], [-3.786, -0.731, 5.926], [-5.036, 1.451, 5.926], [-1.265, 2.179, 6.384], [-2.524, -0.002, 6.412], [-0.002, 4.366, 6.403], [-3.781, 2.18, 6.438], [-5.039, 0.001, 6.441], [-1.267, 2.18, 7.952], [-0.015, 0.0, 7.996], [-2.507, -0.002, 8.009], [-3.777, 2.182, 8.044], [-5.045, 0.009, 8.048], [-1.258, 0.74, 8.351], [-2.497, 2.904, 8.466], [-0.036, 2.912, 8.45], [-5.06, -1.456, 8.513], [-3.761, 0.723, 8.526], [-1.255, 2.911, 10.311], [-5.412, -1.457, 10.525], [-3.391, 0.723, 10.53], [-1.256, 0.733, 11.942], [-5.456, 0.732, 12.051], [-3.356, 2.912, 12.057], [-1.257, 2.912, 13.491], [-3.349, 0.732, 13.513], [-5.46, -1.449, 13.514], [-5.46, 0.731, 15.043], [-3.35, 2.911, 15.044], [-1.258, 0.731, 15.018], [-5.455, -1.446, 16.519], [-3.354, 0.734, 16.519], [-1.257, 2.915, 16.519], [-5.46, 0.736, 17.994], [-3.349, 2.917, 17.992], [-1.258, 0.737, 18.02]]}, "structure_relaxed_in_r2scan": {"lattice_angstrom": [[0.0, 4.361, 0.0], [-6.294, -2.18, 0.0], [0.007, -1.404, 35.059]], "species": ["Ga", "Ga", "Ga", "Rh", "Rh", "Rh", "Ga", "Ga", "Ga", "C", "C", "C", "C", "C", "C", "C", "C", "C", "C", "C", "C", "C", "C", "C", "C", "C", "C", "C", "C", "C", "C", "C", "C", "C", "C", "C", "C", "C", "C", "C", "C", "C", "C", "C", "C", "C", "C", "C", "C", "C", "C", "C", "C", "C", "C", "C", "C", "C", "C", "C", "C", "C", "C", "C", "C", "C", "C", "C", "C", "C", "C", "C", "C", "C", "C", "C", "C", "C", "C", "C", "C", "C", "C", "C", "C", "C", "C", "C", "C", "C", "C", "C", "C", "C", "C", "C", "C", "C", "C", "C", "C", "C", "C", "C", "C", "C", "C", "C", "C", "Ga", "Ga", "Ga", "Rh", "Rh", "Rh", "Ga", "Ga", "Ga", "Rh", "Rh", "Rh", "Ga", "Ga", "Ga", "Rh", "Rh", "Rh"], "cartesian_positions_angstrom": [[-5.478, -0.029, -15.528], [-3.348, 2.148, -15.528], [-1.266, -0.033, -15.487], [-3.37, -0.037, -14.116], [-5.456, 2.15, -14.113], [-1.264, 2.133, -13.791], [-5.372, -0.021, -12.571], [-3.449, 2.165, -12.571], [-1.265, -0.041, -12.342], [-5.056, -0.003, -10.573], [-3.758, 2.174, -10.571], [-0.032, -0.001, -10.528], [-2.485, -0.01, -10.525], [-1.256, 2.166, -10.386], [-3.77, 0.714, -10.097], [-5.04, -1.463, -10.097], [-2.505, 2.898, -10.059], [-0.011, 2.908, -10.064], [-1.26, 0.733, -10.009], [-3.776, 0.72, -8.502], [-5.03, -1.468, -8.502], [-2.517, 2.896, -8.466], [-6.297, 0.716, -8.47], [-1.258, 0.725, -8.438], [-5.036, 1.443, -7.983], [-3.776, -0.73, -7.986], [-2.52, 1.446, -7.96], [-6.284, -0.736, -7.967], [-1.259, 3.622, -7.96], [-5.03, 1.452, -6.428], [-3.773, -0.73, -6.43], [-2.521, 1.456, -6.413], [-6.289, -0.729, -6.419], [-1.256, 3.629, -6.415], [-3.778, 2.181, -5.904], [-2.516, -0.001, -5.913], [-1.255, 2.176, -5.901], [-6.29, -2.185, -5.912], [-5.029, -0.002, -5.914], [-3.78, 2.184, -4.361], [-2.519, 0.001, -4.369], [-1.262, 2.18, -4.358], [-5.038, 0.001, -4.37], [-6.292, 2.183, -4.37], [-5.038, -1.45, -3.852], [-2.521, 2.911, -3.854], [-3.779, 0.727, -3.857], [-0.0, 2.91, -3.856], [-1.258, 0.724, -3.855], [-5.036, -1.454, -2.313], [-2.518, 2.907, -2.313], [-3.777, 0.727, -2.313], [0.0, 2.907, -2.313], [-1.259, 0.727, -2.313], [-3.777, -0.727, -1.799], [-1.259, 3.634, -1.799], [-2.518, 1.454, -1.799], [-5.036, 1.454, -1.799], [0.0, 1.454, -1.799], [-3.777, -0.727, -0.257], [-1.259, 3.634, -0.257], [-2.518, 1.454, -0.257], [-5.036, 1.454, -0.257], [0.0, 1.454, -0.257], [-2.518, 0.0, 0.257], [0.0, 4.361, 0.257], [-1.259, 2.18, 0.257], [-3.777, 2.18, 0.257], [-5.036, 0.0, 0.257], [-2.518, 0.0, 1.799], [0.0, 4.361, 1.799], [-1.259, 2.18, 1.799], [-3.777, 2.18, 1.799], [-5.036, 0.0, 1.799], [-1.259, 0.727, 2.313], [-5.036, -1.454, 2.313], [0.0, 2.907, 2.313], [-2.518, 2.907, 2.313], [-3.777, 0.727, 2.313], [-1.251, 0.734, 3.855], [-5.032, -1.448, 3.856], [0.002, 2.913, 3.854], [-2.518, 2.911, 3.854], [-3.775, 0.733, 3.859], [-1.258, 3.639, 4.357], [-6.286, -0.719, 4.369], [-2.515, 1.458, 4.364], [-3.775, -0.722, 4.373], [-5.033, 1.46, 4.37], [-1.265, 3.639, 5.901], [-2.522, 1.451, 5.912], [-6.29, -0.72, 5.915], [-3.786, -0.724, 5.929], [-5.042, 1.457, 5.925], [-1.261, 2.179, 6.388], [-2.522, -0.001, 6.416], [-0.008, 4.366, 6.409], [-3.78, 2.183, 6.441], [-5.037, 0.011, 6.455], [-1.269, 2.177, 7.96], [-0.017, 0.003, 8.004], [-2.512, 0.002, 8.011], [-3.775, 2.186, 8.037], [-5.04, 0.006, 8.049], [-1.264, 0.741, 8.331], [-2.496, 2.912, 8.48], [-0.034, 2.91, 8.469], [-5.057, -1.455, 8.521], [-3.76, 0.73, 8.526], [-1.259, 2.948, 10.289], [-5.369, -1.438, 10.519], [-3.443, 0.747, 10.521], [-1.259, 0.773, 11.746], [-5.449, 0.763, 12.06], [-3.363, 2.937, 12.062], [-1.258, 2.936, 13.435], [-3.341, 0.753, 13.476], [-5.47, -1.423, 13.476], [-5.471, 0.75, 15.026], [-3.34, 2.93, 15.026], [-1.258, 0.75, 14.958], [-5.459, -1.431, 16.503], [-3.353, 0.749, 16.503], [-1.259, 2.929, 16.503], [-5.472, 0.748, 17.981], [-3.341, 2.928, 17.98], [-1.26, 0.747, 18.049]]}}, {"contact_face": "(111)", "contact_strains_percent": [2.7, 2.7], "area_angstrom2": 32.9, "formula": "C120Ga14Rh16", "electron_barrier_eV": 4.16, "hole_barrier_eV": 1.14, "interface_energy_J_per_m2": 3.79, "k_mesh": [6, 4, 1], "largest_force_eV_per_angstrom": 0.249, "relaxation_settled": true, "thickest_mixed_layer_angstrom": 0.0, "contact_atoms": 30, "contact_atoms_over_3.6_angstrom_from_the_semiconductors": 22, "structure_from_the_learned_potential": {"lattice_angstrom": [[0.0, 4.361, 0.0], [-7.553, 0.0, 0.0], [1.25, -0.726, 34.098]], "species": ["Ga", "Ga", "Rh", "Rh", "Ga", "Ga", "Rh", "Rh", "C", "C", "C", "C", "C", "C", "C", "C", "C", "C", "C", "C", "C", "C", "C", "C", "C", "C", "C", "C", "C", "C", "C", "C", "C", "C", "C", "C", "C", "C", "C", "C", "C", "C", "C", "C", "C", "C", "C", "C", "C", "C", "C", "C", "C", "C", "C", "C", "C", "C", "C", "C", "C", "C", "C", "C", "C", "C", "C", "C", "C", "C", "C", "C", "C", "C", "C", "C", "C", "C", "C", "C", "C", "C", "C", "C", "C", "C", "C", "C", "C", "C", "C", "C", "C", "C", "C", "C", "C", "C", "C", "C", "C", "C", "C", "C", "C", "C", "C", "C", "C", "C", "C", "C", "C", "C", "C", "C", "C", "C", "C", "C", "C", "C", "C", "C", "C", "C", "C", "C", "Rh", "Rh", "Ga", "Ga", "Rh", "Rh", "Ga", "Ga", "Rh", "Rh", "Ga", "Ga", "Rh", "Rh", "Ga", "Ga", "Rh", "Rh", "Ga", "Ga", "Rh", "Rh"], "cartesian_positions_angstrom": [[-1.25, 0.725, -14.711], [-5.027, 2.906, -14.71], [-2.511, 2.903, -13.878], [-6.288, 0.723, -13.878], [-7.546, 2.902, -12.925], [-3.77, 0.721, -12.925], [-1.255, 0.721, -12.249], [-5.031, 2.899, -12.248], [-1.247, 2.12, -10.52], [-5.027, 4.298, -10.521], [-6.25, 2.202, -10.518], [-2.472, 0.023, -10.519], [-0.044, 0.01, -10.521], [-3.818, 2.189, -10.516], [-2.511, 2.898, -10.143], [-6.291, 0.715, -10.147], [-7.548, 2.899, -10.104], [-3.775, 0.713, -10.103], [-1.253, 0.719, -9.948], [-5.03, 2.896, -9.948], [-2.516, 2.899, -8.482], [-6.297, 0.718, -8.486], [0.003, 2.9, -8.478], [-3.772, 0.72, -8.476], [-5.032, 2.899, -8.428], [-1.256, 0.722, -8.428], [-7.548, 1.447, -7.962], [-2.517, 1.449, -7.963], [-1.258, 3.625, -7.966], [-6.293, 3.629, -7.96], [-3.77, 3.628, -7.962], [-5.037, 1.439, -7.965], [-1.258, 3.623, -6.419], [-2.523, 1.45, -6.417], [-7.545, 1.45, -6.416], [-6.296, 3.631, -6.416], [-5.034, 1.44, -6.416], [-3.772, 3.63, -6.418], [-6.291, 2.175, -5.905], [-3.776, 2.175, -5.904], [-1.257, 2.172, -5.906], [-5.034, 4.352, -5.904], [0.003, 4.354, -5.906], [-2.517, -0.008, -5.906], [-3.777, 2.175, -4.364], [-6.294, 2.176, -4.366], [-1.258, 2.176, -4.365], [-5.035, 4.359, -4.366], [0.0, -0.002, -4.366], [-2.515, -0.002, -4.366], [-3.775, 0.72, -3.851], [-5.036, 2.904, -3.851], [-1.258, 0.722, -3.851], [-2.517, 2.904, -3.851], [-6.293, 0.723, -3.851], [-7.552, 2.906, -3.851], [-3.777, 0.727, -2.313], [-5.036, 2.907, -2.313], [-1.259, 0.727, -2.313], [-2.518, 2.907, -2.313], [-6.294, 0.727, -2.313], [-7.553, 2.907, -2.313], [-2.518, 1.454, -1.799], [-3.777, 3.634, -1.799], [0.0, 1.454, -1.799], [-1.259, 3.634, -1.799], [-5.036, 1.454, -1.799], [-6.294, 3.634, -1.799], [-2.518, 1.454, -0.257], [-3.777, 3.634, -0.257], [0.0, 1.454, -0.257], [-1.259, 3.634, -0.257], [-5.036, 1.454, -0.257], [-6.294, 3.634, -0.257], [-1.259, 2.18, 0.257], [-2.518, 4.361, 0.257], [-6.294, 2.18, 0.257], [0.0, 4.361, 0.257], [-3.777, 2.18, 0.257], [-5.036, 4.361, 0.257], [-1.259, 2.18, 1.799], [-2.518, 4.361, 1.799], [-6.294, 2.18, 1.799], [0.0, 4.361, 1.799], [-3.777, 2.18, 1.799], [-5.036, 4.361, 1.799], [0.0, 2.907, 2.313], [-1.259, 0.727, 2.313], [-5.036, 2.907, 2.313], [-6.294, 0.727, 2.313], [-2.518, 2.907, 2.313], [-3.777, 0.727, 2.313], [-0.0, 2.909, 3.854], [-1.259, 0.728, 3.852], [-5.035, 2.911, 3.849], [-6.294, 0.725, 3.85], [-2.517, 2.91, 3.853], [-3.778, 0.726, 3.85], [-2.524, 1.453, 4.36], [-7.547, 1.451, 4.364], [-1.258, 3.641, 4.364], [-5.035, 1.461, 4.36], [-3.773, 3.631, 4.363], [-6.299, 3.632, 4.363], [-2.524, 1.45, 5.908], [-5.033, 1.463, 5.909], [-7.548, 1.455, 5.912], [-3.774, 3.631, 5.909], [-1.256, 3.639, 5.91], [-6.301, 3.635, 5.91], [-5.037, 4.364, 6.372], [-1.261, 2.179, 6.37], [-6.293, 2.183, 6.423], [-3.773, 2.182, 6.432], [-2.517, 4.359, 6.425], [-0.001, 0.004, 6.429], [-5.036, 0.001, 7.89], [-1.26, 2.184, 7.884], [-6.293, 2.183, 8.045], [-2.516, 4.364, 8.047], [-3.773, 2.178, 8.088], [-7.553, 4.365, 8.085], [-3.816, 0.694, 8.466], [-1.265, 0.783, 8.456], [-6.248, 0.709, 8.464], [-2.469, 2.89, 8.458], [-5.038, 2.957, 8.466], [-0.043, 2.878, 8.455], [-5.029, 0.004, 10.196], [-1.252, 2.185, 10.193], [-6.285, 2.185, 10.876], [-2.508, 0.004, 10.875], [-7.547, 0.003, 11.824], [-3.77, 2.183, 11.824], [-5.029, 0.004, 12.659], [-1.252, 2.184, 12.657], [-2.514, 0.002, 13.517], [-6.291, 2.182, 13.517], [-3.773, 2.182, 14.307], [-7.549, 0.002, 14.307], [-1.257, 2.182, 15.193], [-5.034, 0.001, 15.194], [-2.515, 0.001, 16.023], [-6.292, 2.182, 16.023], [-7.553, 0.001, 16.852], [-3.776, 2.181, 16.853], [-1.258, 2.181, 17.739], [-5.034, 0.0, 17.739], [-6.295, 2.18, 18.529], [-2.518, -0.0, 18.529]]}, "structure_relaxed_in_r2scan": {"lattice_angstrom": [[0.0, 4.361, 0.0], [-7.553, 0.0, 0.0], [1.357, -0.723, 34.105]], "species": ["Ga", "Ga", "Rh", "Rh", "Ga", "Ga", "Rh", "Rh", "C", "C", "C", "C", "C", "C", "C", "C", "C", "C", "C", "C", "C", "C", "C", "C", "C", "C", "C", "C", "C", "C", "C", "C", "C", "C", "C", "C", "C", "C", "C", "C", "C", "C", "C", "C", "C", "C", "C", "C", "C", "C", "C", "C", "C", "C", "C", "C", "C", "C", "C", "C", "C", "C", "C", "C", "C", "C", "C", "C", "C", "C", "C", "C", "C", "C", "C", "C", "C", "C", "C", "C", "C", "C", "C", "C", "C", "C", "C", "C", "C", "C", "C", "C", "C", "C", "C", "C", "C", "C", "C", "C", "C", "C", "C", "C", "C", "C", "C", "C", "C", "C", "C", "C", "C", "C", "C", "C", "C", "C", "C", "C", "C", "C", "C", "C", "C", "C", "C", "C", "Rh", "Rh", "Ga", "Ga", "Rh", "Rh", "Ga", "Ga", "Rh", "Rh", "Ga", "Ga", "Rh", "Rh", "Ga", "Ga", "Rh", "Rh", "Ga", "Ga", "Rh", "Rh"], "cartesian_positions_angstrom": [[-1.287, 0.726, -14.718], [-5.064, 2.906, -14.718], [-2.537, 2.907, -13.913], [-6.314, 0.726, -13.913], [-7.56, 2.912, -12.876], [-3.783, 0.732, -12.876], [-1.263, 0.727, -12.268], [-5.04, 2.907, -12.269], [-1.253, 2.126, -10.535], [-5.026, 4.308, -10.538], [-6.251, 2.212, -10.536], [-2.475, 0.034, -10.536], [-0.05, 0.019, -10.531], [-3.826, 2.202, -10.533], [-2.516, 2.91, -10.151], [-6.292, 0.727, -10.154], [-7.554, 2.903, -10.109], [-3.776, 0.726, -10.11], [-1.261, 0.727, -9.938], [-5.038, 2.909, -9.94], [-2.521, 2.91, -8.5], [-6.298, 0.727, -8.501], [-0.004, 2.913, -8.492], [-3.782, 0.733, -8.493], [-5.038, 2.913, -8.434], [-1.261, 0.73, -8.432], [-7.552, 1.46, -7.973], [-2.523, 1.459, -7.973], [-1.264, 3.634, -7.971], [-6.3, 3.638, -7.969], [-3.776, 3.641, -7.974], [-5.042, 1.457, -7.972], [-1.262, 3.633, -6.421], [-2.524, 1.46, -6.424], [-7.549, 1.46, -6.425], [-6.301, 3.641, -6.42], [-5.04, 1.452, -6.423], [-3.777, 3.64, -6.424], [-6.298, 2.184, -5.914], [-3.779, 2.184, -5.914], [-1.26, 2.184, -5.914], [-5.039, 4.366, -5.91], [-0.002, 4.367, -5.913], [-2.523, 0.003, -5.914], [-3.781, 2.184, -4.37], [-6.296, 2.184, -4.372], [-1.26, 2.182, -4.371], [-5.038, 4.361, -4.366], [-0.001, 0.004, -4.369], [-2.519, 0.004, -4.37], [-3.779, 0.73, -3.856], [-5.039, 2.909, -3.854], [-1.26, 0.73, -3.855], [-2.52, 2.91, -3.857], [-6.295, 0.732, -3.856], [-7.554, 2.91, -3.856], [-3.777, 0.727, -2.313], [-5.036, 2.907, -2.313], [-1.259, 0.727, -2.313], [-2.518, 2.907, -2.313], [-6.294, 0.727, -2.313], [-7.553, 2.907, -2.313], [-2.518, 1.454, -1.799], [-3.777, 3.634, -1.799], [0.0, 1.454, -1.799], [-1.259, 3.634, -1.799], [-5.036, 1.454, -1.799], [-6.294, 3.634, -1.799], [-2.518, 1.454, -0.257], [-3.777, 3.634, -0.257], [0.0, 1.454, -0.257], [-1.259, 3.634, -0.257], [-5.036, 1.454, -0.257], [-6.294, 3.634, -0.257], [-1.259, 2.18, 0.257], [-2.518, 4.361, 0.257], [-6.294, 2.18, 0.257], [0.0, 4.361, 0.257], [-3.777, 2.18, 0.257], [-5.036, 4.361, 0.257], [-1.259, 2.18, 1.799], [-2.518, 4.361, 1.799], [-6.294, 2.18, 1.799], [0.0, 4.361, 1.799], [-3.777, 2.18, 1.799], [-5.036, 4.361, 1.799], [0.0, 2.907, 2.313], [-1.259, 0.727, 2.313], [-5.036, 2.907, 2.313], [-6.294, 0.727, 2.313], [-2.518, 2.907, 2.313], [-3.777, 0.727, 2.313], [0.002, 2.906, 3.857], [-1.26, 0.728, 3.856], [-5.032, 2.906, 3.857], [-6.291, 0.729, 3.856], [-2.519, 2.906, 3.857], [-3.777, 0.728, 3.854], [-2.525, 1.45, 4.367], [-7.548, 1.449, 4.366], [-1.258, 3.64, 4.364], [-5.032, 1.46, 4.367], [-3.771, 3.634, 4.367], [-6.297, 3.633, 4.364], [-2.52, 1.455, 5.917], [-5.034, 1.456, 5.915], [-7.547, 1.45, 5.915], [-3.774, 3.637, 5.916], [-1.254, 3.638, 5.914], [-6.298, 3.629, 5.912], [-5.039, 4.36, 6.374], [-1.255, 2.181, 6.373], [-6.292, 2.18, 6.439], [-3.778, 2.185, 6.442], [-2.515, 4.362, 6.432], [0.004, -0.001, 6.445], [-5.032, -0.006, 7.881], [-1.255, 2.182, 7.88], [-6.294, 2.177, 8.056], [-2.514, 4.363, 8.05], [-3.773, 2.177, 8.095], [-7.553, 4.359, 8.096], [-3.818, 0.692, 8.474], [-1.263, 0.782, 8.476], [-6.24, 0.701, 8.476], [-2.465, 2.888, 8.475], [-5.041, 2.956, 8.476], [-0.04, 2.874, 8.477], [-5.028, -0.004, 10.209], [-1.252, 2.178, 10.209], [-6.285, 2.172, 10.817], [-2.509, -0.008, 10.817], [-7.533, -0.002, 11.854], [-3.757, 2.178, 11.854], [-5.008, -0.002, 12.659], [-1.231, 2.179, 12.659], [-2.485, -0.002, 13.517], [-6.261, 2.178, 13.517], [-3.738, 2.179, 14.31], [-7.515, -0.002, 14.31], [-1.216, 2.18, 15.2], [-4.992, -0.0, 15.2], [-2.47, 0.0, 16.023], [-6.246, 2.181, 16.023], [-7.501, 0.001, 16.846], [-3.724, 2.181, 16.846], [-1.201, 2.183, 17.735], [-4.977, 0.002, 17.735], [-6.23, 2.183, 18.529], [-2.454, 0.003, 18.529]]}}], "notes_on_the_results": {"notes": ["the search could add or remove atoms at the chemical potentials given, as if from a reservoir, and the interface energy includes what that gained; had the two crystals been their only source, with pure elements left over, the same cells would give 4.16 J/m², or less if those elements reacted in turn"]}, "run_times": ["structure search with the learned potential PET-MAD, 2 runs (127 to 150 atoms): 670 to 1,099 s each on 16 vCPUs (AMD EPYC).", "r²SCAN relaxation in our DFT code, 2 runs (127 to 150 atoms): 113 to 281 s each on 16 vCPUs (AMD EPYC).", "r²SCAN single point in our DFT code (127 atoms): 142 s on 16 vCPUs (AMD EPYC).", "r²SCAN single point in our DFT code (150 atoms): 160 s on 16 vCPUs (AMD EPYC)."]}